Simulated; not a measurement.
{"material": "amorphous In₆₀Sn₃₀Zn₁₀ oxide", "nominal_atomic_percent": {"In": 23.08, "O": 61.54, "Sn": 11.54, "Zn": 3.85}, "how_its_cells_were_made": "The learned potential PET-MAD-S 1.6 cooled 6 melts of about 104 atoms (starting temperature 3700 to 4000 K) at 81 to 260 K/ps, with its pressure corrected to DFT's, to 45% of their starting temperature, and then to 300 K in a few ps. VASP, in r²SCAN+rVV10 without spin, then relaxed each glass's atoms and volume at 0 K. Springs kept the hot anions from pairing. So fast a quench leaves more disorder than a real glass has, and the composition may really crystallise or unmix.", "cells": 6, "density": {"method": "The volume that VASP's r²SCAN+rVV10 gave after the learned potential's quench.", "known_error": "It was 4% from the measured density (root mean square) in 45 oxide glasses and dense films.", "g_per_cm3": 6.74}, "thermal_conductivity": {"method": "Calculated by the harmonic theory of Allen and Feldman, in r²SCAN+rVV10 without spin, by our plane-wave PAW DFT code. That relaxed each cell's atoms again at its volume, to 0.003 eV/Å, and found its force constants by perturbation theory, at 500 eV and Γ. They were interpolated to 4×4×4 wavevectors, with the long-ranged forces of the Born charges. A mode's diffusivity sums its couplings to the others by the heat flux, and we gave that sum's delta function a Gaussian's standard deviation of 0.93 to 0.98 meV, which is four spacings of the lower half of the modes. The modes have Bose–Einstein statistics, and the structure is frozen at every temperature. Anharmonicity, the long free paths of sound waves, any electrons' heat and a film's interfaces are left out.", "known_error": "It usually reads low, and it failed its check on films. For about 55 bulk oxide glasses at room temperature, it gave a median 0.8 of the measured value, and 0.65 to 1.1 for eight in ten. About a quarter of those were measured as diffusivities, which we multiplied by our own heat capacities. For 19 oxide and nitride films the median was 0.8 too, but that range was 0.5 to 1.6, and it predicted the changes between one laboratory's films no better than assuming none. In–Zn and In–Ga–Zn oxides read 0.45 to 0.75, and no oxide of Hf or Zr could be checked. Other temperatures are nearly unchecked, and the cold values can be much lower still, as Si₃N₄'s was at 100 K.", "numerical_tests": "In tests on three to fourteen oxide cells each, other k-points, a higher cutoff or HSE06 moved the value at 300 K by under 2%. Twice the atoms moved Al₂O₃'s by 2%, and SiO₂'s by −1 ± 8%. VASP's force constants, with our own sum, agreed within 3% in two cells.", "cautions": ["Some of these results are doubtful; see the notes after them."], "at_300_k_w_per_m_k": 0.809, "its_standard_error_over_the_cells": 0.02, "by_cell_at_300_k_w_per_m_k": {"1": 0.752, "2": 0.79, "3": 0.872, "4": 0.809, "5": 0.767, "6": 0.865}, "thermal_diffusivity_at_300_k_mm2_per_s": 0.323, "by_temperature_w_per_m_k": {"100 K": 0.454, "150 K": 0.596, "200 K": 0.695, "250 K": 0.762, "300 K": 0.809, "400 K": 0.865, "500 K": 0.896, "600 K": 0.913}, "notes_on_the_results": {"cautions": ["In cell 5, the Bragg reflections are near or over our limit for a glass, so there may be some crystalline order.", "In cell 2, some interpolated modes away from Γ are imaginary, and are left out."]}}, "minimum_thermal_conductivity": {"method": "Cahill and Pohl's formula, for comparison, with the speeds of sound from Voigt's averages of VASP's r²SCAN+rVV10 elastic constants. For those a learned potential proposed how the ions follow a strain.", "known_error": "For about 75 oxides and nitrides, the value at 300 K was a median 1.0 times the measured one, and 0.7 to 1.6 for eight in ten. Such cells' Young's moduli average about a fifth under the measured ones, so the speeds are probably a tenth low.", "longitudinal_and_transverse_speeds_km_per_s": [5.01, 2.45], "at_300_k_w_per_m_k": 0.9, "at_high_temperature_w_per_m_k": 1.0}, "thermodynamics": {"method": "Our harmonic sums over the same r²SCAN+rVV10 modes of our DFT code, at constant volume.", "known_error": "They weren't checked against measurements. They leave out anharmonicity, expansion, the glass transition and the configurational entropy.", "heat_capacity_j_per_g_k": {"100 K": 0.167, "150 K": 0.242, "200 K": 0.3, "250 K": 0.342, "300 K": 0.372, "400 K": 0.409, "500 K": 0.43, "600 K": 0.443}, "vibrational_entropy_at_300_k_j_per_k_and_mole_of_atoms": 21.8, "zero_point_energy_mev_per_atom": 62.5}, "vibrations": {"method": "Our sums over the same harmonic r²SCAN+rVV10 modes and Allen–Feldman diffusivities of our DFT code, with the cells pooled. A participation ratio is 1 where all atoms share a mode's energy equally.", "known_error": "They weren't checked against measurements. In four cells of various glasses, VASP's wavenumbers agreed within about 5 cm⁻¹ (root mean square). So small a cell describes the lowest band poorly, and overstates a localised mode's participation ratio.", "columns": ["per cent of the modes", "their mean diffusivity in mm²/s", "per cent of the conductivity at 300 K", "their mean participation ratio at Γ", "per cent of the infrared intensity at Γ, by the Born charges of every cell"], "by_wavenumber_per_cm": {"0 to 50": [2.0, 0.815, 6.5, 0.18, 0.4], "50 to 100": [9.2, 0.476, 17.1, 0.27, 1.3], "100 to 150": [11.8, 0.422, 19.1, 0.32, 2.5], "150 to 200": [10.0, 0.391, 14.6, 0.36, 4.7], "200 to 250": [8.9, 0.285, 9.1, 0.37, 6.1], "250 to 300": [7.3, 0.202, 5.1, 0.35, 8.7], "300 to 350": [6.4, 0.206, 4.3, 0.27, 10.7], "350 to 400": [6.0, 0.245, 4.5, 0.25, 13.3], "400 to 450": [6.6, 0.269, 5.0, 0.26, 17.3], "450 to 500": [6.6, 0.283, 4.9, 0.28, 10.4], "500 to 550": [6.6, 0.255, 4.0, 0.26, 9.0], "550 to 600": [5.9, 0.225, 2.9, 0.23, 5.7], "600 to 650": [5.5, 0.17, 1.8, 0.19, 4.4], "650 to 700": [4.1, 0.121, 0.9, 0.12, 3.1], "700 to 750": [2.3, 0.067, 0.2, 0.06, 1.8], "750 to 800": [0.6, 0.007, 0.0, 0.03, 0.4], "800 to 850": [0.2, 0.008, 0.0, 0.02, 0.2]}}, "dielectric_response": {"method": "Perturbation theory in r²SCAN+rVV10 by our DFT code, on a shifted 2×2×2 mesh, with the ions' part from the harmonic modes at Γ. One soft mode can dominate that part in a cell, so these are medians over every cell.", "known_error": "These weren't themselves checked against measurements. In 356 oxide cells both constants were a median 2% above those of a method in VASP, whose static constant erred by about 25% against measured oxides. That one was 1.6 to 1.8 times too high for five of nine films with much La or Zr, and only 0.4 to 0.6 of the four highest measured constants, those of Nb₂O₅, SrTa₂O₆, LaLuO₃ and a bismuth borate.", "electronic_dielectric_constant": 4.44, "static_dielectric_constant": 17.0, "mean_born_charges_e": {"In": 3.3, "O": -2.12, "Sn": 4.02, "Zn": 2.2}}, "notes_on_the_results": {"remarks": ["2 of the 6 melts showed Bragg peaks at first, and ended amorphous only when cooled again, faster."]}, "run_times": ["r²SCAN+rVV10 relaxation, perturbation theory with a field and Allen–Feldman sums in our DFT code, 6 runs (104 atoms): 634 to 803 s each on 16 vCPUs (AMD EPYC)."]}